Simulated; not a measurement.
{"formula": "Sr3BiI3", "space_group": "Pm-3m", "property": "spin–orbit splittings at the band edges", "method": {"name": "r²SCAN with spin–orbit coupling", "program": "dft", "known_error": "In our tests on 11 semiconductors with no atom heavier than tellurium, r²SCAN's split-off energies were typically 5% under the measured ones (in Carrier and Wei, arXiv:cond-mat/0403409), while its gaps are usually too narrow, and its spin splittings have had only one test against measurement (Sakano et al., arXiv:1205.3005)."}, "notes": ["The bands, and so the gap, were made self-consistent with spin–orbit coupling, with no atom moved.", "The crystal has an inversion, which with time reversal keeps every level twofold, so no band's spins are split.", "The remaining notes are on the crystal's structure and ground state.", "Without spin–orbit coupling, the gap in r²SCAN+rVV10 of a compound of Pb, Bi or Po can be far wider than the real one, as it is in PbTe and Bi₂Te₃.", "With spin–orbit coupling a gap in r²SCAN+rVV10 is usually too narrow, so it needn't be nearer the real one than the gap without."], "structure": {"cell": {"a": 6.676}, "sites": [["Sr", "3c", 0, 0.5, 0.5], ["Bi", "1b", 0.5, 0.5, 0.5], ["I", "3d", 0.5, 0, 0]], "relaxed_in": "r²SCAN+rVV10", "starting_structure": "a calculated one from the Alexandria database"}, "values": {"r²SCAN_gap_without_the_coupling_eV": 1.54, "r²SCAN_gap_with_the_coupling_eV": 1.07, "valence_top_at": "Γ", "conduction_bottom_at": "Γ", "valence_split_off_energy_eV": 1.61, "valence_spin_splitting_meV": 0, "valence_spin_splitting_coefficient_α_eV_Å": 0, "conduction_spin_splitting_meV": 0, "conduction_spin_splitting_coefficient_α_eV_Å": 0}, "ground_state": {"method": "r²SCAN+rVV10", "program": "dft", "energy_above_hull_meV_per_atom": 0, "magnetic_order": "none"}, "notes_on_the_results": {"notes": ["Without the coupling, the valence edge at Γ is a threefold level. With it, the edge there is fourfold, counting spins, and a twofold level lies 1.61 eV lower, which is the split-off energy.", "Without the coupling, the conduction edge at Γ is a threefold level. With it, the second pair of levels there lies under 1 meV higher than the first, and the third 12 meV higher. The closest fit to one threefold level has a split-off energy of 12 meV, with the reverse of the coupling's sign in p orbitals. That doesn't count as a value, since without the coupling another level lies 704 meV higher, and the coupling here may be strong enough to mingle the two."]}, "run_times": {"this_property": ["r²SCAN single point, 2 runs (7 atoms): 5 s (32 k-points) and 10 s (128 k-points) on 4 vCPUs (Intel Xeon).", "r²SCAN single point with band energies, 2 runs (7 atoms, 32 k-points): 10 s (bands at 2 k-points) and 11 s (bands at 19 k-points) on 4 vCPUs (Intel Xeon).", "r²SCAN+SOC single point with band energies (7 atoms, 32 k-points, with a search for the band edges over many further k-points): 6 s on 16 vCPUs (Intel Xeon).", "Together these used 4.0 vCPU-minutes."]}}